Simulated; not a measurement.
{"formula": "InSnBi", "space_group": "I4mm", "property": "band gap", "method": {"name": "HSE06, without phonons or spin–orbit coupling", "program": "dft", "known_error": "In our tests HSE06 closed several narrow gaps, of up to 0.3 eV, and an optical one of 0.75 eV. A zero can also be false where the real crystal has a lower symmetry."}, "values": {"band_gap_eV": 0.0, "band_gap_with_spin_orbit_eV": null}, "structure": {"cell": {"a": 3.579, "c": 13.09}, "sites": [["In", "2a", 0, 0, 0], ["Sn", "2a", 0, 0, 0.344], ["Bi", "2a", 0, 0, 0.6727]], "relaxed_in": "r²SCAN+rVV10", "starting_structure": "a calculated one from the Alexandria database"}, "ground_state": {"method": "r²SCAN+rVV10", "program": "dft", "energy_above_hull_meV_per_atom": 154, "band_gap_eV": 0.0, "band_gap_with_spin_orbit_eV": 0.0, "magnetic_order": "none"}, "notes_on_the_results": {"notes": ["HSE06 with spin–orbit coupling wasn't run, since so plain a metal would have no gap with it either."]}, "run_times": {"this_property": ["HSE06 single point with band energies (3 atoms, 243 k-points, bands at 6 k-points): 21 s on 16 vCPUs (AMD EPYC)."]}}